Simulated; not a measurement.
{"formula": "La(SeO3)2", "space_group": "C2/c", "property": "phonon spectrum", "method": {"name": "harmonic phonons by finite displacements in r²SCAN", "program": "Our DFT code for the forces and phonopy 4.13 for the interpolation, with our own scripts for the force constants and sums", "known_error": "In our tests of r²SCAN, 11 of 136 crystals with a measured structure had an imaginary mode, and in 7 crystals whose lowest mode was at 20i to 73i cm⁻¹, VASP's lay within 9 cm⁻¹ of it."}, "notes": ["The force constants are from frozen waves at 6 distinct wavevectors, on a superlattice that is at least 13 Å across.", "The electrons are smeared by 0.15 eV, which weakens any anomaly that comes from the Fermi surface.", "The zone's boundary is listed only where a wave doubles the cell.", "The k-points can move a metal's low modes far: in our tests a denser mesh raised one by half in one metal, and made a large imaginary one real in another.", "The spectrum is that of this magnetic state, and weak moments that the real metal lacks could hide an instability.", "The dispersion's lines are in the reciprocal axes of the conventional cell, and run from Γ up to the wave that doubles the primitive cell. A point with * is interpolated, which is least sure for the lowest branches, and can make a real mode imaginary. A mode with * that lies below the lowest calculated one may be the interpolation's own error.", "A negative frequency is an imaginary one.", "Wavevectors q are in the reciprocal axes of the conventional cell.", "The remaining notes are on the crystal's structure and ground state.", "Without a U, r²SCAN can turn an insulating oxide or halide with moments into a metal.", "r²SCAN can give a metal moments that are too large, or that the real one lacks, and can choose the wrong order."], "caution": "Some of these results are doubtful; see the notes after them.", "values": {"has_imaginary_modes": true, "most_imaginary_frequency_cm-1": -172, "most_imaginary_at": "q = (1, 0, 0)", "highest_frequency_cm-1": 821, "optical_frequencies_at_gamma_cm-1": [-168, -153, 59, 67, 72, 96, 106, 112, 119, 120, 125, 126, 144, 145, 146, 149, 168, 173, 176, 184, 190, 200, 203, 212, 215, 241, 263, 339, 343, 350, 365, 389, 390, 392, 398, 410, 426, 438, 465, 654, 677, 682, 702, 714, 717, 749, 756, 773, 774, 777, 810], "frequencies_at_zone_boundary_cm-1": {"q = (1, 0, 0)": [-172, -146, -17, 47, 62, 82, 85, 92, 92, 95, 98, 109, 112, 115, 129, 140, 141, 142, 155, 166, 168, 174, 187, 199, 206, 212, 213, 244, 255, 267, 342, 349, 351, 359, 390, 392, 397, 399, 417, 420, 442, 456, 661, 674, 676, 710, 712, 719, 749, 763, 766, 771, 790, 821], "q = (1/2, 1/2, 0)": [-167, -147, 18, 34, 59, 60, 75, 83, 96, 104, 108, 111, 124, 127, 137, 142, 142, 148, 156, 161, 166, 169, 183, 191, 205, 207, 218, 223, 254, 259, 347, 348, 350, 352, 390, 392, 397, 400, 415, 420, 442, 458, 662, 665, 695, 697, 715, 718, 747, 753, 771, 773, 788, 815], "q = (1, 0, 1/2)": [37, 37, 60, 60, 70, 70, 99, 99, 110, 110, 116, 116, 131, 131, 145, 145, 159, 159, 175, 175, 176, 176, 193, 193, 202, 202, 223, 223, 246, 246, 352, 352, 353, 353, 394, 394, 402, 402, 438, 438, 444, 444, 666, 666, 698, 698, 726, 726, 761, 761, 779, 779, 800, 800], "q = (1/2, 1/2, 1/2)": [37, 48, 55, 68, 81, 82, 85, 92, 97, 112, 113, 115, 124, 132, 139, 152, 156, 160, 162, 163, 183, 187, 188, 200, 205, 207, 226, 234, 240, 267, 343, 344, 357, 359, 394, 395, 398, 407, 433, 434, 446, 451, 668, 676, 692, 697, 721, 724, 760, 763, 780, 782, 796, 802], "q = (0, 0, 1/2)": [52, 52, 63, 63, 79, 79, 90, 90, 108, 108, 120, 120, 132, 132, 145, 145, 153, 153, 155, 155, 178, 178, 184, 184, 219, 219, 230, 230, 261, 261, 345, 345, 356, 356, 398, 398, 403, 403, 431, 431, 451, 451, 678, 678, 695, 695, 725, 725, 752, 752, 783, 783, 797, 797]}, "dispersion_cm-1": {"(ζ, 0, 0)": {"ζ = 0": [-168, -153, 0, 0, 0, 59, 67, 72, 96, 106, 112, 119, 120, 125, 126, 144, 145, 146, 149, 168, 173, 176, 184, 190, 200, 203, 212, 215, 241, 263, 339, 343, 350, 365, 389, 390, 392, 398, 410, 426, 438, 465, 654, 677, 682, 702, 714, 717, 749, 756, 773, 774, 777, 810], "ζ = 1/2*": [-173, -146, 31, 45, 46, 64, 68, 73, 101, 103, 111, 116, 119, 124, 136, 142, 148, 153, 156, 160, 168, 171, 181, 190, 200, 210, 214, 221, 246, 266, 345, 347, 351, 359, 388, 389, 396, 402, 414, 422, 441, 460, 658, 675, 679, 705, 717, 719, 748, 755, 772, 772, 785, 814], "ζ = 2/3*": [-173, -145, 17, 47, 57, 71, 77, 79, 98, 100, 109, 113, 114, 122, 134, 140, 145, 150, 151, 165, 167, 176, 181, 193, 202, 213, 214, 231, 250, 267, 344, 347, 355, 355, 388, 389, 398, 401, 416, 421, 442, 458, 659, 674, 678, 707, 715, 719, 748, 757, 770, 771, 788, 817], "ζ = 1": [-172, -146, -17, 47, 62, 82, 85, 92, 92, 95, 98, 109, 112, 115, 129, 140, 141, 142, 155, 166, 168, 174, 187, 199, 206, 212, 213, 244, 255, 267, 342, 349, 351, 359, 390, 392, 397, 399, 417, 420, 442, 456, 661, 674, 676, 710, 712, 719, 749, 763, 766, 771, 790, 821]}, "(0, ζ, 0)": {"ζ = 0": [-168, -153, 0, 0, 0, 59, 67, 72, 96, 106, 112, 119, 120, 125, 126, 144, 145, 146, 149, 168, 173, 176, 184, 190, 200, 203, 212, 215, 241, 263, 339, 343, 350, 365, 389, 390, 392, 398, 410, 426, 438, 465, 654, 677, 682, 702, 714, 717, 749, 756, 773, 774, 777, 810], "ζ = 1/2*": [-163, -149, 14, 49, 50, 58, 74, 84, 90, 96, 107, 114, 117, 117, 130, 134, 140, 150, 159, 159, 175, 181, 185, 188, 204, 216, 217, 222, 255, 259, 342, 343, 355, 356, 389, 390, 397, 399, 413, 422, 440, 460, 660, 667, 694, 698, 713, 716, 749, 755, 770, 774, 788, 815], "ζ = 1": [-172, -146, -17, 47, 62, 82, 85, 92, 92, 95, 98, 109, 112, 115, 129, 140, 141, 142, 155, 166, 168, 174, 187, 199, 206, 212, 213, 244, 255, 267, 342, 349, 351, 359, 390, 392, 397, 399, 417, 420, 442, 456, 661, 674, 676, 710, 712, 719, 749, 763, 766, 771, 790, 821]}, "(0, 0, ζ)": {"ζ = 0": [-168, -153, 0, 0, 0, 59, 67, 72, 96, 106, 112, 119, 120, 125, 126, 144, 145, 146, 149, 168, 173, 176, 184, 190, 200, 203, 212, 215, 241, 263, 339, 343, 350, 365, 389, 390, 392, 398, 410, 426, 438, 465, 654, 677, 682, 702, 714, 717, 749, 756, 773, 774, 777, 810], "ζ = 1/4*": [-91, -68, 28, 37, 61, 68, 80, 83, 96, 105, 115, 117, 123, 125, 143, 145, 149, 149, 153, 154, 165, 172, 181, 198, 202, 211, 222, 225, 240, 271, 341, 345, 353, 362, 392, 395, 395, 404, 417, 435, 437, 462, 664, 680, 686, 701, 720, 720, 752, 754, 778, 779, 783, 807], "ζ = 1/2": [52, 52, 63, 63, 79, 79, 90, 90, 108, 108, 120, 120, 132, 132, 145, 145, 153, 153, 155, 155, 178, 178, 184, 184, 219, 219, 230, 230, 261, 261, 345, 345, 356, 356, 398, 398, 403, 403, 431, 431, 451, 451, 678, 678, 695, 695, 725, 725, 752, 752, 783, 783, 797, 797]}}, "density_of_states": {"bin_width_cm-1": 50, "percent_of_modes": [3, 11, 15, 13, 9, 2, 4, 9, 8, 2, 0, 0, 0, 7, 5, 9, 2], "percent_imaginary": 2.5}, "mean_frequency_cm-1": null, "zero_point_energy_meV_per_atom": null, "vibrational_entropy_J_per_K_mol_atoms": null, "isochoric_heat_capacity_J_per_K_mol_atoms": null}, "structure": {"cell": {"a": 11.32, "b": 8.053, "c": 7.421, "beta": 124.87}, "sites": [["La", "4e", 0, 0.1579, 0.25], ["Se", "8f", 0.1899, 0.4928, 0.7106], ["O", "8f", 0.0993, 0.333, 0.0844], ["O", "8f", 0.133, 0.0449, 0.6402], ["O", "8f", 0.1852, 0.3867, 0.5068]], "relaxed_in": "r²SCAN", "starting_structure": "a calculated one from the Alexandria database"}, "ground_state": {"method": "r²SCAN", "program": "our DFT code", "energy_above_hull_meV_per_atom": 101, "magnetic_order": "antiferromagnetic", "kind_of_order_is_decided_in_this_method": false}, "notes_on_the_results": {"notes": ["The imaginary modes weren't calculated again with more k-points, although too few can make one where the bands are steep.", "There are imaginary modes at 3 of the 6 wavevectors that were calculated. The lowest calculated mode is 172i cm⁻¹ at the zone-boundary point q = (1, 0, 0). It has 76% of its kinetic energy on O and 18% on Se. O moves furthest. So in r²SCAN the crystal would distort at 0 K, but that functional can invent such a mode in a magnetic metal. In our test it gave a stable ferromagnet (hcp Co) a mode of about 250i cm⁻¹ in two codes, where PBEsol has a real one at 266 cm⁻¹.", "The sums over the modes don't count as values, since they need every mode to be real. With every imaginary mode, which is 2.5% of all, taken as a real one of the same size, the sums over the zone give a mean frequency of 330 cm⁻¹, a zero-point energy of 61.3 meV per atom, and at 298 K an entropy of 24.7 and a heat capacity of 19.5 J/(K·mol of atoms). The lowest gap in the spectrum runs from 272 to 339 cm⁻¹.", "It's calculated as a metal, without LO–TO splitting, so if the real crystal has a gap, the top of each band of modes may be too low.", "The forces are those of its calculated antiferromagnetic order at 0 K.", "The remaining notes are on the crystal's structure and ground state.", "Another structure of this formula, one built by analogy with a form of CeSe₂O₆, in space group P2_1/c, lies 6 meV per atom below the crystal.", "The magnetic order is undecided, since the lowest states are too close to rank with confidence."]}, "run_times": {"this_property": ["Our DFT code, r²SCAN single point, 125 runs (spin-polarised): from 45 s (18 atoms, 192 k-points) to 5.6 min (36 atoms, 96 k-points) on 16 vCPUs, summing to 6.1 h.", "phonopy, phonon spectrum and thermal properties from given force constants (18 atoms): 2 s on 4 vCPUs (Intel Xeon).", "phonopy, phonon density of states from given force constants (18 atoms): 1 s on 4 vCPUs (Intel Xeon).", "phonopy, phonon dispersion from given force constants (18 atoms): 1 s on 4 vCPUs (Intel Xeon).", "Together these used 98 vCPU-hours."]}}